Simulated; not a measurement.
{"formula": "LaPd2InGa2", "space_group": "P-3m1", "property": "relaxed structure and formation energy", "method": {"name": "r²SCAN", "program": "dft", "known_error": "On alloys and other crystals with few anions or none in our tests, it missed measured formation enthalpies by 0.05 eV per atom and volumes by 1.5% on average. Its competing phases and elements may have used any of our builds. Put on one zero, their energies agreed within 0.13 meV per atom in nine of ten, but about one magnetic run in fifty ended in another state."}, "notes": ["A learned potential took the relaxation's first steps, and DFT finished it. No distortion of lower symmetry was looked for, except any that an order of spins or orbitals brings, so the crystal may be unstable against one.", "The hull is built from a list of measured and predicted phases of these elements, in the same method. Most of those were relaxed by a learned potential and then loosely by DFT, which in a few left the potential's cell as it was.", "In our tests the cohesive energies of 22 transition metals missed by 0.4 eV per atom on average, and a compound carries its elements' errors in proportion.", "The states at the Fermi level are averaged over about 0.1 eV.", "Our list of phases has no other structure of this formula, so none was compared."], "structure": {"cell": {"a": 4.399, "c": 7.244}, "sites": [["La", "1a", 0, 0, 0], ["Pd", "2d", "1/3", "2/3", 0.3413], ["In", "1b", 0, 0, 0.5], ["Ga", "2d", "1/3", "2/3", 0.7302]], "relaxed_in": "r²SCAN", "before_relaxation": {"source": "a calculated one from the Alexandria database", "space_group": "P-3m1", "cell": {"a": 4.46, "c": 7.137}, "sites": [["La", "1a", 0, 0, 0], ["Pd", "2d", "1/3", "2/3", 0.3385], ["In", "1b", 0, 0, 0.5], ["Ga", "2d", "1/3", "2/3", 0.7372]]}}, "values": {"formation_energy_eV_per_atom": -0.726, "energy_above_hull_meV_per_atom": 71, "cohesive_energy_eV_per_atom": 4.09, "band_gap_eV": 0.0, "states_at_fermi_level_per_eV_per_atom": 0.57, "unenhanced_sommerfeld_coefficient_mJ_per_K2_per_mol_of_atoms": 1.34, "density_g_per_cm3": 8.29, "volume_Å3_per_atom": 20.23, "magnetic_order": "none", "dimensions_of_bonding": 3, "is_polar": false, "nearest_neighbours_Å": {"Pd–Ga": 2.59, "Pd–In": 2.79, "La–Ga": 3.2}, "neighbours": {"La": "6 Ga at 3.20 Å, 6 Pd at 3.54 Å and 2 In at 3.62 Å", "Pd": "4 Ga (3 at 2.59 and 1 at 2.82 Å), 3 In at 2.79 Å, 3 Pd at 3.43 Å and 3 La at 3.54 Å", "In": "6 Pd at 2.79 Å, 6 Ga at 3.04 Å and 2 La at 3.62 Å", "Ga": "4 Pd (3 at 2.59 and 1 at 2.82 Å), 3 In at 3.04 Å and 3 La at 3.20 Å"}, "lowest_mixture_of_other_formulas": [{"formula": "La2Pd3Ga5", "space_group": "Ibam", "share_of_atoms": 0.556, "formation_energy_eV_per_atom": -0.854, "structure_is_from": "Alexandria"}, {"formula": "LaPd2In4", "space_group": "Pnma", "share_of_atoms": 0.292, "formation_energy_eV_per_atom": -0.688, "structure_is_by_analogy": true}, {"formula": "LaPd6Ga4", "space_group": "P-6m2", "share_of_atoms": 0.153, "formation_energy_eV_per_atom": -0.795, "structure_is_from": "Alexandria"}], "energy_above_that_mixture_meV_per_atom": 71}, "notes_on_the_results": {"notes": ["The formation energy is relative to double hcp La, fcc Pd (ferromagnetic in r²SCAN, unlike the real metal; the moments lower that metal by about 10 meV per Pd atom), tetragonal In and α-Ga.", "No lower state came from starting with parallel or opposed spins."]}, "run_times": {"relaxation_and_ground_state": ["The learned potential PET-MAD, first guess at the structure, which DFT may not use (6 atoms): 12 s on 4 vCPUs (Intel Xeon).", "r²SCAN single point, 9 runs: from 4 s (6 atoms, 320 k-points, light settings) to 10 s (12 atoms, 192 k-points, spin-polarised, light settings) on 4 vCPUs (AMD EPYC), summing to 57 s.", "r²SCAN single point, 2 runs (12 atoms, spin-polarised, light settings): 14 s (160 k-points) and 15 s (256 k-points) on 16 vCPUs (AMD EPYC).", "r²SCAN relaxation (6 atoms, 450 k-points, 4 steps): 10 s on 4 vCPUs (AMD EPYC).", "r²SCAN single point with band energies (6 atoms, 450 k-points, bands at 237 k-points): 13 s on 4 vCPUs (AMD EPYC).", "Together these used 14 vCPU-minutes."]}}